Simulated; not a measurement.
{"material": "amorphous Zr₀.₇La₀.₃O₁.₁₃N₀.₄₈ on 4H-SiC", "family": "amorphous insulators on GaN and silicon carbide", "design": {"channel": "4H-SiC", "host": "Zr", "guest": "La", "share": 0.3, "nitrogen": 0.3}, "what": "band alignment of amorphous Zr₀.₇La₀.₃O₁.₁₃N₀.₄₈ on 4H-SiC(0001)", "method": "The line-up is the mean of 10 stacks in r²SCAN, and the insulator's edges are the median of 6 vibrating cells in dielectric-dependent PBE0. All were quenched with the learned potential PET-MAD. The channel's edges are HSE06's, with spin–orbit coupling. The code is our DFT code, but for the channel's lattice and spin–orbit shift and the permittivity, which are VASP's. The interfaces are abrupt, with no interlayer. A stack has a gap if r²SCAN gives it over 0.3 eV at its one k-point. The others are averaged in, and the barriers are unsound if they are the majority. The optical permittivity is from r²SCAN in VASP.", "check_against_measurements": {"summary": "Barriers for holes were compared with 18 photoemission values from three groups, mostly of simple oxides on GaN. A change of insulator within one group's values was 0.63 eV off, against 1.03 eV for predicting no change, but among the metal oxides alone it was hardly better than predicting no change. Barriers for electrons failed the same check (1.6 eV off, no better than no change), and oxynitrides, the interface's own dipole and the other properties are unchecked.", "properties": {"barrier for holes": {"bar": "missed, with an error in a change of 0.63 eV, where 0.5 was allowed and predicting no change gives 1.03", "least_change_taken_as_resolved": "0.65 eV"}}, "failed": {"barrier for electrons": "an error in a change of 1.63 eV, against a bar of 0.50 and 1.60 for predicting no change"}}, "known_limit": "Against 12 measured cases on GaN and SiC, ten of this method's conduction edges were within about 0.8 eV, as often high as low. MgO's was about 3 eV too low, and that of an oxide of Al and Ti 1.5 eV too high. So a change in the barrier for electrons between insulators was no better than predicting none.", "caveats": ["By our own rule, a cell is partly crystallised if its cations' strongest Bragg peak is over half a perfect crystal's. Glassy ones have 0.15 to 0.4 of it, and some lie between.", "The hybrid's gaps of these glasses can miss those of real films by about 2 eV either way. Silica's is 9.9 eV against a measured 8.9 (Afanas'ev and Stesmans, 2000), and MgO's barriers on GaN are 2.3 eV for holes and 0.1 for electrons, against a measured 1.2 and 2.8 (Supardan and colleagues, 2019)."], "percent_of_stacks_with_a_gap": 100.0, "channel_gap_ev": 3.137, "values": {"electron_barrier_ev": -0.39, "hole_barrier_ev": 1.132, "insulator_gap_ev": 3.879, "density_g_cm3": 5.492, "optical_permittivity": 5.115}, "standard_errors_of_sampling": {"electron_barrier_ev": 0.192, "hole_barrier_ev": 0.142, "insulator_gap_ev": 0.124, "density_g_cm3": 0.065, "optical_permittivity": 0.097}, "partly_crystallised_but_counted_with_the_rest": {"stacks": "0 of 10", "cells_of_the_glass": "0 of 6"}, "definitions": "The barrier for holes is the channel's valence edge less the insulator's, and that for electrons is the insulator's conduction edge less the channel's. By our own rule, the glass's valence edge passes over one filled level for every 20 anions, which in oxides usually puts it 0.2 to 0.7 eV under the highest, and with nitrogen can put it further. Its conduction edge passes over up to as many empty levels that are spread over fewer than ten atoms.", "run_times": ["r²SCAN and HSE06 on the channel's crystal in our DFT code (8 atoms): 8 s on 16 vCPUs (Intel Xeon).", "melt, quench and vibrations of the glass with PET-MAD, 6 runs (97 atoms): 1,765 to 2,330 s each on 4 vCPUs (AMD EPYC).", "r²SCAN relaxation of the glass in our DFT code, 6 runs (97 atoms): 179 to 598 s each on 16 vCPUs (AMD EPYC).", "levels of the glass in our DFT code, once with HSE06 and twice with dielectric-dependent PBE0, 6 runs (97 atoms): 242 to 508 s each on 16 vCPUs (AMD EPYC, Intel Xeon).", "melt and quench of the insulator on the channel with PET-MAD, 10 runs (275 atoms): 954 to 1,276 s each on 16 vCPUs (AMD EPYC).", "r²SCAN relaxation of the stack in our DFT code, 10 runs (371 atoms): 289 to 751 s each on 16 vCPUs (Intel Xeon)."]}